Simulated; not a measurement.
{"material": "amorphous La₀.₈Hf₀.₂O₁.₆ on monolayer MoS₂", "family": "amorphous insulators on monolayer channels", "design": {"channel": "MoS2", "host": "La", "guest": "Hf", "share": 0.2, "nitrogen": 0}, "what": "one cell of amorphous La₀.₈Hf₀.₂O₁.₆", "formula": "Hf7La28O56", "method": "Quenched from the melt with the learned potential PET-MAD, which also gave the vibrations, and relaxed with its cell in r²SCAN (our DFT code). The gap with vibrations is from one snapshot, so its difference from the gap at rest is noisy. A gap is at Γ. It passes over one filled level for every 20 anions, and up to as many empty ones that are spread over fewer than ten atoms. The optical permittivity is from r²SCAN in VASP.", "check_against_measurements": {"summary": "This method failed its check, against 20 barriers for holes by photoemission on MoS₂ and WS₂ of one or more layers. A change of insulator was 1.31 eV off (root mean square), where 0.5 was allowed and predicting no change gives 1.28. The values were 1.0 eV off, and the worst, one each of TiO₂ and ZnO, 2.5 eV. Three changes of channel on silica were 0.95 eV off, against 0.57. Six conduction edges by internal photoemission were from 0.4 eV too low to 1.4 eV too high. These figures are from before hydrogen was tethered to the anions in the melt. The channel's gap, which the barrier for electrons subtracts, is unchecked, as are the density, the permittivity and the bonds.", "properties": {}}, "caveats": ["By our own rule, a cell is partly crystallised if its cations' strongest Bragg peak is over half a perfect crystal's. Glassy ones have 0.15 to 0.4 of it, and some lie between.", "The hybrid's gaps of these glasses can miss those of real films by about 2 eV either way. Silica's is 9.9 eV against a measured 8.9 (Afanas'ev and Stesmans, 2000)."], "quench_ps": 14.1, "partly_crystallised": false, "density_g_cm3": 6.618, "optical_permittivity_zz": 4.184, "gap_ev": {"r2scan": 3.982, "hse06": 4.992, "dielectric_dependent_pbe0": 5.632, "dielectric_dependent_pbe0_with_vibrations": 5.31}, "cations": {"Hf": {"anions_around": 5.571, "median_bond_angstrom": 2.073}, "La": {"anions_around": 6.5, "median_bond_angstrom": 2.462}}, "largest_force_left_ev_angstrom": 0.051, "structure_from_learned_potential": {"lattice_angstrom": [[11.446, 0.0, 0.0], [0.0, 11.446, 0.0], [0.0, 0.0, 11.446]], "sites_fractional": [["La", 0.4969, 0.5866, 0.3079], ["O", 0.2411, 0.3886, 0.5414], ["La", 0.1859, 0.9956, 0.2915], ["La", 0.825, 0.3207, 0.8467], ["O", 0.2005, 0.8327, 0.1585], ["Hf", 0.6992, 0.3049, 0.3705], ["La", 0.9292, 0.5116, 0.453], ["La", 0.9377, 0.0076, 0.7801], ["O", 0.9426, 0.2045, 0.7234], ["Hf", 0.6751, 0.5977, 0.892], ["O", 0.8459, 0.6715, 0.9429], ["O", 0.6449, 0.2184, 0.7714], ["La", 0.6139, 0.0816, 0.9431], ["La", 0.6436, 0.5273, 0.5994], ["O", 0.0997, 0.969, 0.9082], ["O", 0.5814, 0.2404, 0.2368], ["O", 0.2557, 0.451, 0.8252], ["La", 0.4182, 0.8619, 0.1126], ["O", 0.5267, 0.5052, 0.8701], ["O", 0.3159, 0.0649, 0.151], ["La", 0.1086, 0.322, 0.6817], ["O", 0.251, 0.3061, 0.022], ["Hf", 0.4237, 0.8123, 0.4793], ["O", 0.0786, 0.0235, 0.5858], ["O", 0.562, 0.6983, 0.4975], ["La", 0.2757, 0.5731, 0.6396], ["La", 0.4744, 0.818, 0.8049], ["O", 0.5188, 0.4662, 0.1369], ["La", 0.9352, 0.6286, 0.7429], ["La", 0.4342, 0.3225, 0.8007], ["O", 0.4529, 0.4496, 0.6392], ["Hf", 0.8973, 0.8273, 0.3073], ["O", 0.7764, 0.0434, 0.609], ["La", 0.2488, 0.0936, 0.9469], ["O", 0.646, 0.701, 0.7472], ["O", 0.6013, 0.9718, 0.7598], ["La", 0.1929, 0.657, 0.272], ["La", 0.9031, 0.5214, 0.1179], ["O", 0.7666, 0.4963, 0.766], ["La", 0.7236, 0.83, 0.5944], ["O", 0.5258, 0.9573, 0.5328], ["O", 0.9204, 0.8311, 0.6773], ["O", 0.7866, 0.3722, 0.5044], ["O", 0.4453, 0.1839, 0.6431], ["O", 0.5905, 0.7268, 0.9883], ["O", 0.8154, 0.6415, 0.5546], ["O", 0.0171, 0.319, 0.4965], ["O", 0.5098, 0.2621, 0.9993], ["O", 0.0497, 0.1522, 0.2917], ["O", 0.1258, 0.7129, 0.769], ["La", 0.3857, 0.554, 0.0044], ["Hf", 0.61, 0.1034, 0.6387], ["O", 0.0103, 0.4375, 0.8235], ["La", 0.9021, 0.1514, 0.1507], ["O", 0.3713, 0.6603, 0.173], ["O", 0.3464, 0.7848, 0.6455], ["O", 0.8091, 0.9918, 0.9368], ["O", 0.0508, 0.7942, 0.3788], ["O", 0.2884, 0.1643, 0.4083], ["O", 0.0441, 0.5042, 0.2827], ["O", 0.0715, 0.5847, 0.5773], ["La", 0.9198, 0.1417, 0.4998], ["O", 0.1326, 0.5656, 0.0431], ["O", 0.2405, 0.187, 0.7673], ["O", 0.9902, 0.3368, 0.0413], ["O", 0.4168, 0.9822, 0.9284], ["O", 0.9156, 0.9396, 0.182], ["O", 0.7509, 0.2225, 0.0244], ["O", 0.3361, 0.7419, 0.9415], ["O", 0.2677, 0.9089, 0.4586], ["O", 0.7399, 0.463, 0.0002], ["La", 0.7653, 0.835, 0.0495], ["La", 0.6136, 0.0176, 0.3302], ["O", 0.6088, 0.1852, 0.4722], ["O", 0.7701, 0.8946, 0.3987], ["O", 0.8379, 0.6952, 0.2174], ["La", 0.1507, 0.3275, 0.3501], ["La", 0.2875, 0.0676, 0.5898], ["La", 0.4231, 0.3199, 0.4799], ["La", 0.3866, 0.26, 0.1722], ["Hf", 0.1278, 0.4161, 0.9583], ["O", 0.4746, 0.8544, 0.3116], ["O", 0.3334, 0.4147, 0.3], ["O", 0.3272, 0.6601, 0.4293], ["O", 0.5799, 0.4351, 0.4113], ["Hf", 0.6441, 0.3483, 0.0978], ["O", 0.7982, 0.1564, 0.3248], ["O", 0.615, 0.9635, 0.1248], ["La", 0.1102, 0.8144, 0.5811], ["La", 0.1405, 0.7733, 0.9577], ["O", 0.7735, 0.3909, 0.2273]]}, "structure_after_r2scan": {"lattice_angstrom": [[11.51, -0.052, -0.161], [-0.052, 11.368, 0.058], [-0.161, 0.058, 11.575]], "sites_fractional": [["La", 0.4817, 0.5806, 0.3148], ["O", 0.2395, 0.3005, 0.541], ["La", 0.2101, 0.9955, 0.2881], ["La", 0.8257, 0.3209, 0.8549], ["O", 0.197, 0.8319, 0.1494], ["Hf", 0.7012, 0.3071, 0.3685], ["La", 0.9314, 0.5088, 0.4509], ["La", 0.9303, 0.01, 0.7834], ["O", 0.9423, 0.2102, 0.7296], ["Hf", 0.6762, 0.6001, 0.8863], ["O", 0.8463, 0.6748, 0.9377], ["O", 0.6491, 0.2183, 0.7744], ["La", 0.6146, 0.0849, 0.9477], ["La", 0.643, 0.5277, 0.5969], ["O", 0.1044, 0.9656, 0.8928], ["O", 0.5808, 0.2382, 0.2388], ["O", 0.2553, 0.4589, 0.8335], ["La", 0.4208, 0.8639, 0.1082], ["O", 0.523, 0.5122, 0.8642], ["O", 0.3238, 0.063, 0.1366], ["La", 0.0981, 0.3326, 0.679], ["O", 0.2443, 0.3054, 0.0299], ["Hf", 0.4198, 0.818, 0.481], ["O", 0.0695, 0.0302, 0.59], ["O", 0.5578, 0.7, 0.4857], ["La", 0.2752, 0.584, 0.6579], ["La", 0.4805, 0.8214, 0.8042], ["O", 0.5115, 0.4618, 0.1414], ["La", 0.9347, 0.6268, 0.7414], ["La", 0.4339, 0.3232, 0.7965], ["O", 0.4418, 0.4503, 0.6316], ["Hf", 0.8969, 0.825, 0.3097], ["O", 0.779, 0.043, 0.6146], ["La", 0.2511, 0.0942, 0.944], ["O", 0.6451, 0.7002, 0.7387], ["O", 0.6129, 0.973, 0.7691], ["La", 0.1899, 0.6572, 0.2638], ["La", 0.9022, 0.5196, 0.1192], ["O", 0.7636, 0.4952, 0.7667], ["La", 0.7245, 0.8291, 0.5894], ["O", 0.5409, 0.9489, 0.5385], ["O", 0.9205, 0.8319, 0.6816], ["O", 0.788, 0.3723, 0.5035], ["O", 0.4505, 0.1769, 0.6464], ["O", 0.5957, 0.7308, 0.9778], ["O", 0.8188, 0.6376, 0.5562], ["O", 0.012, 0.3167, 0.4872], ["O", 0.5088, 0.2648, 0.9971], ["O", 0.062, 0.1415, 0.2833], ["O", 0.131, 0.7121, 0.7571], ["La", 0.3886, 0.5541, 0.0014], ["Hf", 0.6133, 0.1007, 0.6438], ["O", 0.0063, 0.4406, 0.8304], ["La", 0.9012, 0.1438, 0.1488], ["O", 0.3725, 0.6642, 0.1686], ["O", 0.3554, 0.7741, 0.6461], ["O", 0.8204, 0.0072, 0.9529], ["O", 0.0472, 0.7829, 0.3862], ["O", 0.3133, 0.1651, 0.3641], ["O", 0.0428, 0.5021, 0.2827], ["O", 0.0754, 0.5415, 0.5946], ["La", 0.911, 0.1412, 0.5008], ["O", 0.1278, 0.5661, 0.0456], ["O", 0.2443, 0.2004, 0.7736], ["O", 0.9867, 0.3358, 0.0416], ["O", 0.421, 0.9847, 0.9243], ["O", 0.9148, 0.9353, 0.1848], ["O", 0.7477, 0.2271, 0.0331], ["O", 0.3369, 0.7421, 0.9339], ["O", 0.2665, 0.9237, 0.4797], ["O", 0.7323, 0.4668, 0.0017], ["La", 0.7703, 0.8355, 0.0487], ["La", 0.6108, 0.02, 0.3312], ["O", 0.6142, 0.1841, 0.4753], ["O", 0.7741, 0.8964, 0.3981], ["O", 0.8396, 0.6959, 0.2143], ["La", 0.1501, 0.318, 0.3485], ["La", 0.27, 0.0984, 0.5905], ["La", 0.4315, 0.3098, 0.4759], ["La", 0.3845, 0.2609, 0.177], ["Hf", 0.1246, 0.4162, 0.9625], ["O", 0.445, 0.884, 0.3156], ["O", 0.3311, 0.4226, 0.3138], ["O", 0.3174, 0.6726, 0.4248], ["O", 0.5819, 0.4333, 0.4125], ["Hf", 0.6401, 0.351, 0.0995], ["O", 0.7995, 0.1595, 0.3237], ["O", 0.6181, 0.9572, 0.1295], ["La", 0.1076, 0.8287, 0.582], ["La", 0.143, 0.7725, 0.9507], ["O", 0.7688, 0.399, 0.2309]]}, "run_times": ["r²SCAN and HSE06 on the channel in our DFT code, 2 runs (3 to 12 atoms): 8 to 30 s each on 16 vCPUs (AMD EPYC, Intel Xeon).", "melt, quench and vibrations of the glass with PET-MAD, 6 runs (91 atoms): 1,328 to 1,493 s each on 4 vCPUs (AMD EPYC).", "r²SCAN relaxation of the glass in our DFT code, 6 runs (91 atoms): 168 to 348 s each on 16 vCPUs (AMD EPYC, Intel Xeon).", "levels of the glass in our DFT code, once with HSE06 and twice with dielectric-dependent PBE0, 6 runs (91 atoms): 283 to 843 s each on 16 vCPUs (AMD EPYC, Intel Xeon).", "melt and quench of the film with PET-MAD, 16 runs (116 atoms): 795 to 1,957 s each on 4 vCPUs (AMD EPYC, Intel Xeon).", "relaxation of the sheet on the film with PET-MAD and D3, 16 runs (152 atoms): 352 to 572 s each on 4 vCPUs (AMD EPYC).", "r²SCAN+rVV10 relaxation of the stack in our DFT code, 16 runs (152 atoms): 82 to 205 s each on 16 vCPUs (AMD EPYC, Intel Xeon)."]}